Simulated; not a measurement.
{"formula": "NaRhCl4", "space_group": "C2/c", "property": "electric field gradients and quadrupole couplings", "method": {"name": "r²SCAN+rVV10", "program": "dft", "known_error": "In our tests on 74 crystals, 83 quadrupole couplings of various elements lay typically 10% from the measured ones, and within 25% four times in five, though small ones can be far off."}, "notes": ["The gradients are for atoms at rest. Vzz is the tensor's principal value of largest size. A coupling is the size of eQVzz/h, for the isotope's tabulated quadrupole moment Q (Stone, IAEA, INDC(NDS)-0833, 2021). A site's number counts its element's sites in the structure's order.", "The remaining notes are on the crystal's structure and ground state.", "In our tests on compounds of Rh, Ir, Pd, Pt or Au with oxygen or a halogen, the gap in r²SCAN+rVV10 was typically 30 to 50% narrower than HSE06's, which may itself be too wide."], "values": {"sites": {"Na": {"Vzz_1e21_V_per_m2": 0.51, "asymmetry": 0.78, "isotope": "23Na", "quadrupole_coupling_size_MHz": 1.28, "highest_NQR_line_MHz": 0.704}, "Rh": {"Vzz_1e21_V_per_m2": 1.92, "asymmetry": 0.0}, "Cl1": {"Vzz_1e21_V_per_m2": -20.5, "asymmetry": 0.31, "Vzz_axis": "at 89° to its shortest bond (to Rh)", "isotope": "35Cl", "quadrupole_coupling_size_MHz": 40.6, "highest_NQR_line_MHz": 20.6}, "Cl2": {"Vzz_1e21_V_per_m2": 21.4, "asymmetry": 0.05, "Vzz_axis": "towards a neighbouring Rh", "isotope": "35Cl", "quadrupole_coupling_size_MHz": 42.3, "highest_NQR_line_MHz": 21.2}}}, "structure": {"cell": {"a": 7.127, "b": 15.106, "c": 6, "beta": 120.18}, "sites": [["Na", "4e", 0, 0.1912, 0.25], ["Rh", "4e", 0, 0.4421, 0.25], ["Cl", "8f", 0.2125, 0.447, 0.7007], ["Cl", "8f", 0.2246, 0.3339, 0.2311]], "relaxed_in": "r²SCAN+rVV10", "starting_structure": "a calculated one from the Alexandria database"}, "ground_state": {"method": "r²SCAN+rVV10", "program": "dft", "energy_above_hull_meV_per_atom": 47, "magnetic_order": "none"}, "notes_on_the_results": {"notes": ["By Löwdin's projections, Cl1's p orbital along the axis of Vzz holds 1.99 electrons, and the two across it 1.67 each on average; Cl2's p orbital along the axis of Vzz holds 1.58 electrons, and the two across it 1.95 each on average. These counts move charge from anions to cations, so they compare only between sites with like neighbours, and to about 0.03 electron. In our tests such counts followed large changes of a gradient, but not always those of about 10%."]}, "run_times": {"this_property": ["r²SCAN+rVV10 single point with electric field gradients (12 atoms, 144 k-points): 10 s on 16 vCPUs (Intel Xeon).", "r²SCAN+rVV10 single point (12 atoms, 144 k-points): 15 s on 16 vCPUs (Intel Xeon).", "Together these used 6.7 vCPU-minutes."]}}